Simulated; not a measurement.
{"formula": "Na2MgHfTe4", "space_group": "P2/m", "property": "refractive index and optical absorption", "method": {"name": "r²SCAN with spin–orbit coupling, by independent particles, with the shift that would give HSE06's gap without the coupling, and without excitons, local fields or phonons", "program": "dft", "known_error": "In our tests it missed 15 measured gaps of compounds of Tl, Pb or Bi by 0.4 eV on average, mostly too low, and eight refractive indices were 4% too high."}, "notes": ["Each transition is smeared by 0.1 eV, which limits how well an onset is placed.", "The remaining notes are on the crystal's structure and ground state.", "The ground state's two gaps alone don't show whether spin–orbit coupling has inverted the bands.", "Without spin–orbit coupling, a narrow gap in r²SCAN+rVV10 of a compound of Sb, Te, Hg or Tl can be too wide as well as too narrow.", "With spin–orbit coupling a gap in r²SCAN+rVV10 is usually too narrow, unless the bands are inverted, so it needn't be nearer the real one than the gap without."], "caution": "Some of these results are doubtful; see the notes after them.", "values": {"refractive_index_at_long_wavelengths": 3.03, "electronic_permittivity": 9.16, "refractive_index_at_589_nm": 3.67, "refractive_index_at_589_nm_by_polarisation": {"at 33° from c": 3.09, "along b": 3.81, "at 15° from a": 4.03}, "birefringence_at_long_wavelengths": 0.688, "birefringence_at_589_nm": 0.94, "abbe_number": null, "onset_of_direct_absorption_at_1_per_μm_eV": 0.65, "onset_above_band_gap_eV": 0.03, "onset_of_direct_absorption_at_10_per_μm_eV": 2.08, "direct_absorption_at_589_nm_per_μm": 11, "efficiency_of_an_ideal_solar_cell_0.5_μm_thick_by_direct_absorption_percent": 18.1}, "structure": {"cell": {"a": 7.329, "b": 4.193, "c": 7.767, "beta": 108.12}, "sites": [["Na", "1a", 0, 0, 0], ["Na", "1e", 0.5, 0.5, 0], ["Mg", "1f", 0, 0.5, 0.5], ["Hf", "1g", 0.5, 0, 0.5], ["Te", "2m", 0.2454, 0, 0.7193], ["Te", "2n", 0.2661, 0.5, 0.2763]], "relaxed_in": "r²SCAN+rVV10", "starting_structure": "a calculated one from the Alexandria database"}, "ground_state": {"method": "r²SCAN+rVV10", "program": "dft", "energy_above_hull_meV_per_atom": 13, "magnetic_order": "none"}, "notes_on_the_results": {"notes": ["Every transition is moved up by 0.31 eV, which without the coupling would make the least direct gap 0.89 eV, as in HSE06. The coupling narrows r²SCAN's least direct gap by 0.27 eV, to 0.30 eV, which the shift makes 0.62 eV. It narrows r²SCAN's band gap by 0.27 eV, and the same change turns the 0.89 eV in HSE06 into 0.62 eV.", "Some polarisation reaches 1 per μm at 0.62 eV, and at 1.72 eV all of them do, a spread of 1.10 eV. The first polarisation lies along b and the last at 13° from c, 90° apart. In between, the strongest absorption falls back to 1.6 per μm, at 1.66 eV.", "Up to 8 eV, the mean ε₂, smoothed by 0.1 eV, has peaks of 2.6 at 1.0 eV, 9.0 at 2.6 eV and 12 at 6.0 eV.", "Light of 589 nm lies above the direct gap, so the index there is the real part of a complex one, which we haven't tested and which can change fast with the wavelength. The mean index doesn't rise from 656 nm to 486, where it is 3.43 and 3.33, so it has no Abbe number.", "Sunlight (AM1.5G) offers 61.6 mA/cm² above the band gap of 0.62 eV, of which a film 500 nm thick on a mirror, with no reflection at its front, absorbs 56.7. With only the radiative loss of a perfect absorber with that gap, a film's efficiency would be 18.1%. That is as uncertain as the absorption near the edge.", "Without the coupling, by the same functional and shift, absorption would reach 1 per μm at 0.89 eV, which is at its band gap of 0.89 eV; the spread between polarisations would be 1.11 eV; at 589 nm the absorption would be 3.5 per μm and the index 3.67; a film's efficiency would be 26.0%.", "The shift exceeds the unshifted direct gap with the coupling, so the strength of the absorption near the edge is uncertain.", "The onsets share the error of HSE06's gap. In our tests on 27 semiconductors to which it gave under 1 eV, HSE06 missed the measured gap by 0.2 eV on average."]}, "run_times": {"this_property": ["r²SCAN single point, 2 runs (8 atoms): 10 s (48 k-points) and 18 s (168 k-points) on 4 vCPUs (Intel Xeon).", "r²SCAN single point with band energies (8 atoms, 96 k-points, bands at 180 k-points): 12 s on 16 vCPUs (Intel Xeon).", "r²SCAN single point with band energies (8 atoms, 96 k-points, bands at 22 k-points): 17 s on 4 vCPUs (Intel Xeon).", "HSE06 single point with band energies (8 atoms, 72 k-points, bands at 4 k-points): 36 s on 16 vCPUs (Intel Xeon).", "r²SCAN+SOC single point with band energies (8 atoms, 72 k-points, with a search for the band edges over many further k-points): 6 s on 16 vCPUs (AMD EPYC).", "r²SCAN+SOC single point with independent-particle optics (8 atoms, 250 k-points, 2,000-point k-mesh for the optics, 210 bands): 4.3 min on 16 vCPUs (AMD EPYC).", "r²SCAN single point with independent-particle optics (8 atoms, 250 k-points, 2,000-point k-mesh for the optics, 105 bands): 34 s on 16 vCPUs (AMD EPYC).", "r²SCAN single point with independent-particle optics (8 atoms, 140 k-points, 70-point k-mesh for the optics, 105 bands, k·p interpolation between the k-points): 62 s on 4 vCPUs (Intel Xeon).", "Together these used 99 vCPU-minutes."]}}